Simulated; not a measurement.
{"formula": "Cs2AgMgF6", "space_group": "P4/mmm", "property": "band gap", "method": {"name": "HSE06, without phonons or spin–orbit coupling", "program": "dft", "known_error": "We have no test on such magnets, and in our tests on 44 magnetic insulators of 3d metals HSE06 missed the measured gap by 0.7 eV on average."}, "notes": ["Whether the gap is direct is judged in the zone of the magnetic cell, which is twice as large as the crystal's primitive cell and folds its bands.", "The remaining notes are on the crystal's structure and ground state.", "r²SCAN can choose the wrong magnetic order, or give one to a crystal that really has none."], "structure": {"cell": {"a": 4.227, "c": 9.037}, "sites": [["Cs", "2g", 0, 0, 0.2607], ["Ag", "1c", 0.5, 0.5, 0], ["Mg", "1d", 0.5, 0.5, 0.5], ["F", "2e", 0, 0.5, 0.5], ["F", "2f", 0, 0.5, 0], ["F", "2h", 0.5, 0.5, 0.2795]], "relaxed_in": "r²SCAN", "starting_structure": "a calculated one, made by putting other elements into a structure from the Materials Project or the Crystallography Open Database and relaxing it with the learned potential PET-OMat"}, "values": {"band_gap_eV": 1.9, "gap_type": "direct", "least_direct_gap_eV": 1.9, "sizes_of_the_largest_moments_within_atomic_spheres_μB": {"Ag": 0.56}}, "ground_state": {"method": "r²SCAN", "program": "dft", "energy_above_hull_meV_per_atom": 33, "band_gap_eV": 0.28, "magnetic_order": "antiferromagnetic"}, "run_times": {"this_property": ["HSE06 single point with band energies, 2 runs (20 atoms, 32 k-points, spin-polarised): 24 s (bands at 3 k-points) and 37 s (bands at 1 k-point) on 16 vCPUs."]}}